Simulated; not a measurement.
{"material": "amorphous Si₄₄Ge₁₆Se₂₆Te₁₄", "family": "selector and phase-change alloys", "design": {"base": "Si", "second": "Ge", "second_percent": 16, "third": "Se", "third_percent": 26, "fourth": "Te", "fourth_percent": 14}, "nominal_atomic_percent": {"Ge": 16.0, "Se": 26.0, "Si": 44.0, "Te": 14.0}, "method": "One cell of this glass, which learned potentials quenched from the melt and DFT then relaxed. One cell's values scatter about the glass's. The melts were cooled under a load, which was chosen to bring six trial glasses near their measured densities. So fast a quench leaves more disorder than a real glass has, and the composition may really crystallise or unmix. VASP then calculated the cells in r²SCAN+rVV10 at one k-point, without spin. A cell counts as relaxed if no force is over 0.15 eV/Å. A learned potential proposes how the ions follow a strain or a field, and directions in which it slides are pinned. That can leave one cell's modulus a fifth too high. The moduli are Voigt's averages, an upper bound. Neighbours are counted within 0.4 Å of the sum of their covalent radii but not across four-membered rings, and their means are over the atoms. The mean bond length averages each kind of bond's median. The formation energy is from the elements' crystals and molecules, whose runs had their own cutoff and k-meshes, with no correction. The electrons' responses are plain r²SCAN's. The spectrum is of independent electrons on a finer mesh, with the empty bands raised by HSE06's shift. Tauc's line is fitted where α is 100,000 to 400,000 per cm. The index is at 1550 nm, from that spectrum alone. The index leaves out the defects' absorption, below the Tauc gap or under 0.25 eV in r²SCAN. A nearly gapless cell's index can be a fifth from the others'.", "check_against_measurements": {"summary": "Against measurements on chalcogenide films and glasses, this method's mean error, and its root-mean-square error in a change, were: density 3% low and 4% (32 cases, and 1 with no value); Young's modulus 14% low and 20% (32 cases); index 7% high and 11% (18 cases); dielectric constant κ 4% high and 24% (8 cases, and 2 with no value); Tauc gap 22% low and 29% (27 cases). Over amorphous materials of all sorts, they were 1% high and 2% for 50 bond lengths, and 1% high and 13% for 53 coordination numbers. Between like materials the Tauc gap did no better than predicting no change. There were too few cases to judge dielectric constant κ. No formation energy or thermal conductivity was compared.", "properties": {"density": {"bar": "met", "least_change_taken_as_resolved": "10%"}, "Young's modulus": {"bar": "missed, with an error in a change of 20%, against a bar of 13% and 44% for predicting no change", "least_change_taken_as_resolved": "22%"}, "refractive index": {"bar": "missed, with an error in a change of 11%, against a bar of 3.5% and 22% for predicting no change", "least_change_taken_as_resolved": "13%"}, "mean bond length": {"bar": "missed, with an error in a change of 2.7% among films, against a bar of 2% and 22% for predicting no change", "least_change_taken_as_resolved": "4%"}, "mean coordination number": {"bar": "missed, with an error in a change of 13% (15% among films), against a bar of 10% and 69% for predicting no change", "least_change_taken_as_resolved": "17%"}}, "failed": {"Tauc gap, between like materials": "an error in a change of 29%, against a bar of 9% and 24% for predicting no change"}}, "doubts": ["Its gap in r²SCAN is under 0.25 eV on the spectrum's finer mesh, and defect levels often inflate such a cell's ε∞, which here is 10.1."], "atoms_in_the_cell": {"Ge": 16, "Se": 26, "Si": 44, "Te": 14}, "density_g_per_cm3": 3.925, "youngs_modulus_gpa": 44.922, "mean_coordination": 3.2, "mean_bond_length_angstrom": 2.41, "formation_energy_ev_per_atom": -0.043, "static_dielectric_constant": 13.203, "refractive_index": 3.356, "tauc_gap_ev": 1.038, "bulk_modulus_gpa": 31.876, "shear_modulus_gpa": 17.754, "electronic_dielectric_constant": 10.138, "hse06_gap_between_levels_at_gamma_ev": 0.748, "failures": [], "structure_from_the_learned_potential": {"cubic_cell_side_angstrom": 13.815, "positions_angstrom": {"Ge": [[4.341, 12.186, 12.898], [3.959, 1.912, 9.14], [4.295, 0.837, 0.013], [6.57, 12.308, 9.118], [4.902, 6.153, 8.42], [1.179, 5.621, 0.809], [4.416, 0.592, 2.456], [9.475, 8.49, 4.93], [8.986, 9.733, 8.075], [12.694, 2.38, 12.691], [12.254, 12.452, 12.712], [5.201, 2.674, 3.433], [3.976, 6.075, 5.893], [9.331, 7.28, 1.052], [4.166, 11.723, 8.775], [8.857, 3.005, 8.488]], "Se": [[1.57, 7.319, 2.481], [13.414, 11.238, 3.814], [11.438, 6.656, 0.233], [12.747, 10.351, 11.48], [7.257, 3.943, 10.036], [5.672, 8.679, 12.658], [13.415, 3.914, 1.472], [0.107, 11.664, 8.145], [0.36, 6.49, 12.542], [7.167, 0.324, 10.582], [2.371, 9.282, 11.264], [10.523, 12.736, 9.685], [12.641, 0.705, 2.905], [9.216, 9.463, 0.218], [11.439, 3.993, 11.166], [5.856, 8.851, 5.789], [10.632, 1.201, 13.509], [1.534, 3.595, 4.28], [9.313, 5.174, 7.554], [9.855, 11.936, 2.749], [8.849, 2.244, 2.736], [2.136, 2.014, 0.022], [13.46, 0.41, 11.182], [0.666, 1.196, 6.556], [5.339, 8.347, 9.266], [10.077, 1.505, 5.786]], "Si": [[7.076, 3.677, 2.335], [9.762, 2.973, 0.753], [6.054, 2.731, 5.715], [6.963, 9.889, 0.354], [9.321, 11.664, 6.574], [9.147, 6.702, 3.406], [0.492, 12.97, 2.57], [6.173, 5.084, 5.545], [3.806, 12.279, 6.468], [4.458, 4.815, 12.895], [3.516, 6.501, 3.46], [7.952, 1.542, 6.748], [5.643, 2.713, 12.845], [0.955, 4.662, 8.005], [5.908, 12.477, 5.458], [7.208, 6.029, 7.38], [11.312, 4.732, 1.445], [3.364, 9.454, 9.225], [7.029, 5.756, 3.464], [1.947, 7.04, 10.974], [3.713, 5.472, 10.671], [5.906, 2.209, 10.574], [8.871, 10.728, 4.453], [5.487, 7.233, 2.384], [7.61, 3.6, 0.052], [12.954, 13.589, 7.464], [11.176, 2.799, 9.305], [12.12, 11.009, 9.435], [11.276, 9.1, 8.294], [3.943, 2.269, 6.725], [11.046, 13.209, 6.104], [5.711, 9.628, 2.288], [5.595, 6.711, 0.035], [11.679, 12.7, 3.908], [2.716, 0.411, 5.872], [2.601, 13.344, 3.661], [0.691, 6.859, 8.961], [12.036, 0.614, 9.421], [3.405, 4.201, 3.039], [7.835, 8.176, 6.684], [7.51, 13.054, 7.037], [6.518, 10.542, 4.308], [2.567, 4.169, 6.276], [2.947, 4.049, 0.703]], "Te": [[11.916, 8.662, 5.883], [2.843, 13.561, 10.026], [7.898, 5.975, 13.001], [2.033, 3.517, 10.132], [0.867, 12.32, 0.178], [1.778, 8.545, 7.411], [12.064, 7.118, 9.669], [12.484, 3.817, 7.323], [7.031, 12.227, 13.357], [11.04, 5.177, 3.888], [3.609, 10.617, 1.25], [2.983, 10.917, 4.494], [6.626, 13.304, 3.158], [7.973, 10.501, 10.325]]}}, "structure_relaxed_by_dft": {"cubic_cell_side_angstrom": 13.819, "positions_angstrom": {"Ge": [[4.229, 12.219, 12.965], [3.956, 1.89, 9.164], [4.242, 0.894, 0.015], [6.622, 12.285, 9.157], [4.955, 6.148, 8.476], [1.166, 5.767, 0.886], [4.397, 0.607, 2.448], [9.49, 8.447, 4.947], [9.019, 9.763, 8.094], [12.43, 2.029, 12.835], [12.288, 12.425, 12.741], [5.219, 2.667, 3.46], [3.979, 5.987, 5.904], [9.328, 7.324, 1.029], [4.216, 11.764, 8.752], [8.898, 3.017, 8.571]], "Se": [[1.503, 7.339, 2.72], [13.445, 11.314, 3.917], [11.349, 6.623, 0.055], [12.717, 10.308, 11.521], [7.337, 3.923, 10.17], [5.613, 8.72, 12.666], [13.419, 3.925, 1.081], [0.103, 11.658, 8.156], [0.423, 6.813, 12.65], [7.258, 0.361, 10.541], [2.391, 9.378, 11.158], [10.539, 12.723, 9.742], [12.545, 0.704, 2.798], [9.183, 9.485, 0.105], [11.84, 3.896, 11.237], [5.866, 8.81, 5.774], [10.124, 1.084, 13.121], [1.533, 3.511, 4.235], [9.344, 5.24, 7.714], [9.868, 11.863, 2.726], [8.885, 2.219, 2.674], [2.076, 2.064, 0.127], [13.514, 0.413, 11.189], [0.74, 1.214, 6.739], [5.408, 8.356, 9.246], [10.069, 1.53, 5.755]], "Si": [[7.094, 3.653, 2.334], [9.635, 2.864, 0.588], [6.067, 2.728, 5.761], [6.939, 9.918, 0.349], [9.344, 11.679, 6.566], [9.183, 6.68, 3.378], [0.476, 13.02, 2.602], [6.207, 5.087, 5.551], [3.847, 12.294, 6.451], [4.423, 4.848, 12.896], [3.524, 6.516, 3.51], [7.989, 1.552, 6.814], [5.583, 2.74, 12.844], [0.948, 4.67, 8.04], [5.947, 12.493, 5.464], [7.251, 6.031, 7.384], [11.268, 4.638, 1.187], [3.444, 9.49, 9.152], [7.053, 5.733, 3.442], [1.953, 7.131, 10.967], [3.651, 5.489, 10.68], [5.92, 2.191, 10.587], [8.871, 10.702, 4.457], [5.496, 7.219, 2.4], [7.514, 3.64, 0.047], [12.95, 13.58, 7.462], [11.255, 2.789, 9.362], [12.125, 10.989, 9.463], [11.311, 9.105, 8.271], [3.95, 2.267, 6.743], [11.048, 13.237, 6.088], [5.751, 9.607, 2.312], [5.54, 6.742, 0.041], [11.648, 12.712, 3.897], [2.73, 0.408, 5.901], [2.579, 13.411, 3.678], [0.717, 6.895, 8.947], [12.061, 0.594, 9.434], [3.434, 4.223, 3.071], [7.85, 8.185, 6.71], [7.535, 13.064, 7.063], [6.518, 10.531, 4.337], [2.517, 4.116, 6.268], [2.905, 4.131, 0.721]], "Te": [[11.951, 8.628, 5.858], [2.908, 13.527, 10.17], [7.853, 6.033, 13.018], [1.992, 3.506, 10.177], [0.885, 12.257, 0.244], [1.828, 8.532, 7.345], [12.089, 7.123, 9.639], [12.475, 3.839, 7.319], [6.949, 12.275, 13.353], [11.146, 5.175, 3.66], [3.584, 10.498, 1.293], [3.024, 10.957, 4.41], [6.614, 13.286, 3.119], [8.06, 10.475, 10.394]]}}, "run_times": ["melt and quench on a learned NEP in LAMMPS, and an anneal on PET-MAD-S 1.6, 6 runs (100 atoms): 1,273 to 1,711 s each on 4 vCPUs (AMD EPYC).", "r²SCAN+rVV10 relaxation in VASP, 6 runs (100 atoms): 334 to 1,014 s each on 16 vCPUs (AMD EPYC, Intel Xeon).", "r²SCAN response to a field in VASP, 4 runs (100 atoms): 1,322 to 2,443 s each on 16 vCPUs (AMD EPYC, Intel Xeon).", "r²SCAN+rVV10 force constants in VASP, 4 runs (100 atoms): 430 to 487 s each on 16 vCPUs (AMD EPYC, Intel Xeon).", "r²SCAN+rVV10 elastic constants in VASP, 6 runs (100 atoms): 536 to 1,418 s each on 16 vCPUs (AMD EPYC, Intel Xeon).", "HSE06 levels in VASP, 4 runs (100 atoms): 95 to 155 s each on 16 vCPUs (AMD EPYC).", "r²SCAN optical spectrum in VASP, 4 runs (100 atoms): 508 to 577 s each on 16 vCPUs (AMD EPYC)."]}